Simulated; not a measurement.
{"material": "amorphous SiO₂/largely crystalline HfO₂ with an oxide layer of 75% Rb and 25% Nb", "family": "dipole layers between amorphous silica and largely crystalline hafnia", "design": {"dopant": "Nb", "codopant": "Rb", "share": 75}, "added_cations_1e14_per_cm2": {"Nb": 1.81, "Rb": 5.44}, "method": "Learned potentials made this structure. NEP89 quenched the two films, and PET-MAD relaxed them, and then, with every mass set to 25 u, melted the middle of the stack at 5000 K, held it at 3200 K for 4.5 ps, cooled it to 1400 K in 9 ps and then to 100 K, and relaxed it. r²SCAN at 500 eV (PAW, Γ point, dipole correction) then relaxed it for up to 12 steps, towards 0.12 eV/Å. Atoms tagged 0 stayed where the potentials put them, and those tagged 2 moved as one body. The undoped stacks' and crystalline oxides' values were calculated beforehand in the DFT code, with the same PAW files. A threshold shift is the vacuum step of a blank, which is the same stack with a layer of HfO₂, less this stack's.", "check_against_measurements": "This method missed its check: for six elements, differences between mean shifts were 0.32 V off, where 0.25 was allowed and predicting no change gives 0.44. That supports a large change's direction, and not its size. The other quantities are unchecked. No measured shift was compared for Nb. No measured shift was compared for Rb.", "limits": "There is no silicon channel, gate metal or fixed charge, and the layer was put at the interface by hand. The potentials have no explicit long-range electrostatics. PET-MAD's energies favour large dipoles more than r²SCAN's do, so it probably exaggerates differences between layers. The slab's free faces can set its gap. The melt's height is fixed by an assumed volume for each oxide, which the added thickness mostly repeats.", "note": "This is one small glass. Its step scatters from glass to glass by 0.6 to 1.2 V, depending on the layer, so only the mean of many is a prediction. A state's shares are as the DFT code divides it among the atoms, and another division would give other shares.", "zero_of_the_shifts": "The blank only adds HfO₂ to HfO₂, which should shift nothing, yet its vacuum step lies 0.26 ± 0.05 V from that of the stack with no layer, for an unknown cause. So the zero of these shifts is unsure by about that much, and those from the blank were mostly more negative than the measured ones.", "threshold_shift_of_all_cells_V": {"mean": -1.664, "standard_error": 0.115, "cells": 126, "mean_from_the_stack_with_no_layer": -1.396}, "r2SCAN": {"vacuum_step_hafnia_less_silica_eV": -1.549, "slab_gap_eV": 2.901, "highest_filled_state_shares": {"O": 0.93, "Si": 0.04, "Hf": 0.01, "Rb": 0.02, "Nb": 0.0}, "lowest_empty_state_shares": {"O": 0.39, "Si": 0.0, "Hf": 0.58, "Rb": 0.0, "Nb": 0.04}, "threshold_shift_V": 0.024, "largest_force_left_eV_per_angstrom": 0.114, "dopants": {"Nb": {"effective_coordination_number": 4.25, "oxygen_bond_angstrom": 1.893, "share_of_its_oxygens_on_Si": 0.25, "share_of_its_oxygens_on_Hf": 0.5}, "Rb": {"effective_coordination_number": 6.47, "oxygen_bond_angstrom": 2.994, "share_of_its_oxygens_on_Si": 0.69, "share_of_its_oxygens_on_Hf": 0.31}}, "Si_O_Si_bridges": 44, "oxygens_on_one_Si": 9, "O_O_bonds": 0}, "structure_from_the_learned_potentials": {"cell_angstrom": [10.5, 10.5, 29.0], "elements": "O Si Si O O O Si O O O O Si O Si Si O Si Si O O O Si Si O O O O O O O O O Si O O O Si Si O O O Si O O O O Si O Si O Si O O O O Si O O Si Si O O Si Si O O Si O Si O O O Hf O O Hf O O Hf O O O Hf Hf Hf O O Hf O O Hf O O Hf O O O Hf O O O O O O Hf Hf O O O O O O O O O O O Hf Hf O O O O O O Hf Hf O O Hf O O Hf Hf Hf O O O O Hf O Hf Hf Hf O Rb Rb O Nb O O O O Nb Rb O O Rb Rb Rb", "tags": "1101111001111010111110111011011110010100000000110000011001111100100100001221221122211221221112221111111221112112122212211121221222112222211112211111111111111111", "positions_angstrom": [[1.743, 2.69, 9.359], [1.44, 8.113, 9.279], [0.545, 3.571, 8.622], [7.775, 9.08, 19.503], [10.127, 4.27, 9.773], [7.984, 0.422, 11.89], [3.059, 2.351, 10.374], [4.433, 6.752, 5.036], [5.133, 9.379, 5.532], [8.237, 9.585, 9.674], [4.844, 5.462, 9.272], [9.284, 7.166, 11.01], [8.781, 3.014, 11.665], [8.955, 9.348, 6.672], [7.414, 9.6, 11.028], [5.259, 4.156, 5.092], [8.274, 1.763, 16.593], [0.884, 8.192, 13.421], [8.916, 3.271, 16.926], [4.424, 1.692, 9.608], [8.929, 5.605, 11.604], [8.358, 6.497, 7.926], [3.376, 7.043, 14.64], [3.465, 3.531, 11.321], [1.624, 9.542, 12.815], [4.256, 7.725, 7.473], [8.54, 6.688, 9.509], [2.968, 7.966, 15.965], [6.817, 6.023, 7.849], [2.139, 7.142, 13.529], [6.664, 2.101, 16.399], [10.206, 7.652, 12.446], [5.66, 0.718, 9.225], [9.848, 2.943, 7.648], [9.446, 10.3, 7.886], [8.876, 1.033, 15.342], [4.066, 5.213, 5.47], [1.443, 10.459, 11.494], [5.896, 3.523, 7.502], [5.955, 1.586, 5.576], [10.474, 4.151, 5.359], [6.244, 3.152, 5.956], [1.408, 8.662, 7.709], [2.59, 8.597, 5.468], [10.284, 9.016, 5.747], [8.441, 7.936, 7.246], [8.703, 4.327, 10.607], [9.561, 1.402, 9.868], [6.064, 0.06, 6.19], [7.864, 3.404, 5.769], [1.165, 8.214, 6.176], [2.559, 4.74, 5.022], [1.379, 4.453, 7.525], [7.175, 1.358, 8.992], [7.862, 8.143, 11.594], [1.242, 4.994, 5.973], [0.971, 6.608, 6.005], [2.634, 6.91, 9.212], [9.213, 1.448, 11.456], [8.572, 0.509, 8.993], [5.893, 10.114, 10.502], [7.252, 4.257, 9.762], [9.262, 3.897, 6.434], [3.867, 6.323, 8.262], [1.596, 9.509, 10.166], [5.434, 0.229, 7.69], [4.122, 8.143, 5.875], [0.205, 7.41, 10.037], [6.134, 4.733, 8.563], [9.126, 5.378, 7.076], [7.634, 10.082, 6.033], [3.843, 5.244, 7.069], [4.801, 1.751, 16.945], [5.52, 7.622, 22.162], [5.519, 10.345, 21.968], [1.006, 7.998, 16.873], [9.019, 7.621, 22.16], [7.271, 5.135, 23.923], [2.105, 5.554, 19.737], [7.524, 3.668, 20.111], [9.022, 10.345, 21.968], [0.269, 2.694, 23.973], [9.019, 3.842, 23.55], [9.25, 4.524, 19.943], [5.533, 3.891, 20.028], [3.768, 5.136, 23.923], [9.018, 2.371, 22.16], [4.107, 9.172, 17.239], [3.769, 7.944, 23.975], [7.269, 2.694, 23.978], [9.014, 0.192, 19.729], [0.875, 6.06, 16.713], [7.264, 1.013, 20.422], [9.021, 9.091, 23.551], [0.27, 7.944, 23.974], [0.27, 10.386, 23.925], [0.681, 3.873, 19.544], [2.112, 2.346, 19.589], [2.889, 5.041, 17.959], [3.165, 5.482, 15.121], [3.837, 6.47, 20.396], [5.474, 7.724, 17.559], [8.875, 5.63, 15.268], [0.268, 5.136, 23.923], [2.02, 3.841, 23.549], [9.138, 7.623, 19.361], [4.235, 9.004, 19.555], [1.876, 7.469, 18.92], [7.269, 10.384, 23.925], [4.833, 7.311, 14.144], [3.51, 0.927, 20.318], [9.021, 5.095, 21.965], [3.384, 3.776, 20.197], [2.02, 10.344, 21.968], [5.52, 5.096, 21.967], [5.52, 2.371, 22.162], [5.567, 10.468, 17.877], [5.52, 3.842, 23.55], [7.269, 6.507, 22.449], [0.859, 3.716, 15.757], [8.684, 0.967, 17.99], [0.071, 6.263, 20.366], [2.02, 2.37, 22.16], [7.407, 6.621, 20.299], [3.77, 2.695, 23.976], [3.769, 1.255, 22.451], [5.56, 7.167, 19.433], [7.27, 7.943, 23.977], [2.019, 5.095, 21.966], [2.02, 9.091, 23.55], [10.482, 9.091, 19.974], [9.065, 5.638, 18.295], [0.269, 6.506, 22.449], [5.52, 9.092, 23.551], [0.268, 1.256, 22.45], [2.019, 7.622, 22.158], [3.769, 10.385, 23.926], [2.678, 2.334, 17.704], [2.119, 9.744, 17.905], [2.035, 9.262, 19.835], [0.414, 1.198, 20.251], [7.269, 1.256, 22.451], [3.769, 6.507, 22.449], [5.458, 0.324, 19.787], [2.604, 1.065, 11.335], [6.122, 5.359, 16.011], [1.123, 4.637, 12.627], [9.672, 8.192, 17.552], [9.814, 4.887, 16.53], [4.085, 0.192, 15.913], [4.04, 3.143, 15.668], [0.421, 8.516, 14.953], [5.591, 5.302, 18.756], [2.591, 4.17, 16.369], [1.076, 0.892, 15.268], [0.121, 0.861, 12.011], [5.286, 2.227, 18.947], [8.01, 8.846, 15.274], [5.275, 5.717, 11.989], [4.904, 1.396, 13.198]]}, "structure_after_r2SCAN": {"cell_angstrom": [10.5, 10.5, 29.0], "elements": "O Si Si O O O Si O O O O Si O Si Si O Si Si O O O Si Si O O O O O O O O O Si O O O Si Si O O O Si O O O O Si O Si O Si O O O O Si O O Si Si O O Si Si O O Si O Si O O O Hf O O Hf O O Hf O O O Hf Hf Hf O O Hf O O Hf O O Hf O O O Hf O O O O O O Hf Hf O O O O O O O O O O O Hf Hf O O O O O O Hf Hf O O Hf O O Hf Hf Hf O O O O Hf O Hf Hf Hf O Rb Rb O Nb O O O O Nb Rb O O Rb Rb Rb", "tags": "1101111001111010111110111011011110010100000000110000011001111100100100001221221122211221221112221111111221112112122212211121221222112222211112211111111111111111", "positions_angstrom": [[1.732, 2.672, 9.339], [1.418, 8.078, 9.261], [0.545, 3.571, 8.622], [7.548, 8.685, 19.163], [10.117, 4.238, 9.781], [7.94, 0.362, 11.854], [3.044, 2.318, 10.345], [4.433, 6.752, 5.036], [5.133, 9.379, 5.532], [8.222, 9.542, 9.655], [4.847, 5.462, 9.268], [9.245, 7.126, 10.959], [8.746, 2.966, 11.661], [8.955, 9.348, 6.672], [7.373, 9.54, 10.995], [5.259, 4.156, 5.092], [8.063, 1.396, 16.232], [0.863, 8.102, 13.269], [8.75, 2.884, 16.57], [4.405, 1.646, 9.599], [8.904, 5.57, 11.58], [8.358, 6.497, 7.926], [3.253, 6.742, 14.396], [3.475, 3.5, 11.272], [1.618, 9.479, 12.766], [4.256, 7.725, 7.473], [8.494, 6.672, 9.503], [2.788, 7.556, 15.76], [6.817, 6.023, 7.849], [2.068, 7.001, 13.261], [6.455, 1.755, 16.077], [10.13, 7.683, 12.326], [5.649, 0.688, 9.224], [9.848, 2.943, 7.648], [9.446, 10.3, 7.886], [8.628, 0.682, 14.954], [4.066, 5.213, 5.47], [1.402, 10.426, 11.47], [5.896, 3.523, 7.502], [5.955, 1.586, 5.576], [10.474, 4.151, 5.359], [6.244, 3.152, 5.956], [1.408, 8.662, 7.709], [2.59, 8.597, 5.468], [10.284, 9.016, 5.747], [8.441, 7.936, 7.246], [8.687, 4.279, 10.606], [9.552, 1.354, 9.891], [6.064, 0.06, 6.19], [7.864, 3.404, 5.769], [1.165, 8.214, 6.176], [2.559, 4.74, 5.022], [1.379, 4.453, 7.525], [7.168, 1.326, 9.018], [7.781, 8.083, 11.563], [1.242, 4.994, 5.973], [0.971, 6.608, 6.005], [2.624, 6.894, 9.197], [9.175, 1.392, 11.476], [8.564, 0.476, 9.004], [5.86, 10.058, 10.467], [7.244, 4.228, 9.756], [9.262, 3.897, 6.434], [3.867, 6.323, 8.262], [1.539, 9.473, 10.151], [5.434, 0.229, 7.69], [4.122, 8.143, 5.875], [0.173, 7.345, 9.965], [6.134, 4.733, 8.563], [9.126, 5.378, 7.076], [7.634, 10.082, 6.033], [3.843, 5.244, 7.069], [4.595, 1.401, 16.633], [5.294, 7.213, 21.806], [5.293, 9.936, 21.612], [0.828, 7.645, 16.652], [8.794, 7.212, 21.804], [7.046, 4.726, 23.567], [1.88, 5.175, 19.38], [7.285, 3.287, 19.77], [8.796, 9.936, 21.613], [0.043, 2.285, 23.617], [8.794, 3.433, 23.194], [9.009, 4.136, 19.574], [5.294, 3.525, 19.694], [3.543, 4.727, 23.567], [8.792, 1.962, 21.804], [3.919, 8.812, 16.944], [3.543, 7.535, 23.619], [7.043, 2.285, 23.622], [8.79, -0.209, 19.363], [0.672, 5.697, 16.421], [7.056, 0.625, 20.065], [8.795, 8.682, 23.196], [0.044, 7.534, 23.619], [0.045, 9.977, 23.57], [0.45, 3.483, 19.172], [1.882, 1.962, 19.218], [2.71, 4.694, 17.622], [2.972, 5.155, 14.744], [3.623, 6.058, 20.048], [5.286, 7.355, 17.242], [8.694, 5.272, 14.919], [0.043, 4.727, 23.567], [1.794, 3.432, 23.194], [8.914, 7.23, 19.025], [4.037, 8.612, 19.218], [1.679, 7.111, 18.636], [7.044, 9.975, 23.569], [4.737, 7.043, 14.007], [3.262, 0.515, 19.956], [8.796, 4.686, 21.61], [3.14, 3.382, 19.838], [1.795, 9.935, 21.612], [5.294, 4.687, 21.611], [5.294, 1.962, 21.807], [5.391, 10.104, 17.548], [5.294, 3.433, 23.194], [7.043, 6.098, 22.094], [0.69, 3.387, 15.395], [8.482, 0.579, 17.62], [-0.165, 5.868, 20.01], [1.794, 1.961, 21.804], [7.195, 6.208, 19.955], [3.544, 2.286, 23.62], [3.544, 0.846, 22.095], [5.348, 6.781, 19.091], [7.044, 7.534, 23.621], [1.793, 4.686, 21.611], [1.794, 8.682, 23.195], [10.261, 8.696, 19.639], [8.83, 5.256, 17.936], [0.043, 6.097, 22.093], [5.295, 8.683, 23.196], [0.042, 0.846, 22.094], [1.794, 7.213, 21.803], [3.544, 9.976, 23.57], [2.456, 1.997, 17.341], [1.905, 9.396, 17.616], [1.813, 8.922, 19.546], [0.204, 0.781, 19.894], [7.043, 0.847, 22.096], [3.543, 6.098, 22.093], [5.251, -0.057, 19.444], [2.548, 1.042, 11.296], [5.985, 4.989, 15.718], [1.109, 4.454, 12.461], [9.46, 7.817, 17.234], [9.625, 4.522, 16.178], [3.866, -0.158, 15.624], [3.884, 2.834, 15.369], [0.35, 8.319, 14.789], [5.378, 4.916, 18.406], [2.411, 3.851, 16.022], [0.847, 0.599, 15.175], [0.082, 0.8, 12.033], [5.053, 1.848, 18.632], [7.929, 8.454, 14.773], [5.418, 5.501, 11.939], [4.874, 1.057, 13.076]]}, "run_times": ["melt and quench of 2 cells with the learned potential PET-MAD, 64 runs (160 atoms): 2,134 to 6,205 s each on 4 vCPUs (AMD EPYC, Intel Xeon).", "r²SCAN relaxation, 126 runs (160 atoms): 122 to 906 s each on 16 vCPUs (AMD EPYC, Intel Xeon).", "HSE06 single point, 4 runs (160 atoms): 405 to 897 s each on 16 vCPUs (AMD EPYC, Intel Xeon)."]}